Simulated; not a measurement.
{"formula": "CaMn4O8", "space_group": "C2/m", "property": "band gap", "method": {"name": "HSE06, without phonons or spin–orbit coupling", "program": "dft", "known_error": "In our tests on 44 magnetic insulators of 3d metals, HSE06 missed the measured gap, mostly an edge of absorption, by 0.7 eV on average, and was usually too wide."}, "notes": ["The least direct gap is taken within one spin.", "Excitations within a partly filled d shell can absorb light far below this gap.", "Coordinates of k are in the reciprocal axes of the conventional cell.", "The remaining notes are on the crystal's structure and ground state.", "r²SCAN+U can choose the wrong magnetic order, or give one to a crystal that really has none."], "caution": "The crystal's structure or ground state is in some doubt; see the notes after the results.", "values": {"band_gap_eV": 2.59, "gap_type": "indirect", "valence_top_at": "Γ", "conduction_bottom_at": "zone-boundary point k = (1, 0, 0)", "least_direct_gap_eV": 3.13, "least_direct_gap_at": "zone-boundary point k = (0, 0, 0.5)", "sizes_of_the_largest_moments_within_atomic_spheres_μB": {"Mn": 3.34}}, "structure": {"cell": {"a": 10.62, "b": 5.68, "c": 7.36, "beta": 130.17}, "sites": [["Ca", "2a", 0, 0, 0], ["Mn", "4h", 0, 0.2516, 0.5], ["Mn", "4i", 0.2616, 0, 0.5206], ["O", "4i", 0.0238, 0, 0.3476], ["O", "4i", 0.4859, 0, 0.6629], ["O", "8j", 0.2235, 0.2387, 0.306]], "relaxed_in": "r²SCAN+U (U = 1.7 eV on Mn)", "starting_structure": "a calculated one from the Alexandria database"}, "ground_state": {"method": "r²SCAN+U", "program": "dft", "energy_above_hull_meV_per_atom": 38, "band_gap_eV": 1.29, "magnetic_order": "ferromagnetic", "kind_of_order_is_decided_in_this_method": false}, "notes_on_the_results": {"notes": ["Both edges belong to the majority spin.", "The remaining notes are on the crystal's structure and ground state.", "The magnetic order is undecided, since the lowest states are too close to rank with confidence.", "The gap depends on the order: in r²SCAN+U and on the same k-points, another state, with opposed spins and no net moment, has a gap that is 0.11 eV wider."]}, "run_times": {"this_property": ["HSE06 single point with band energies (13 atoms, 45 k-points, bands at 7 k-points, spin-polarised): 39 s on 16 vCPUs (AMD EPYC)."]}}